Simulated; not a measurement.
{"formula": "Ni2Si", "space_group": "Pnma", "property": "the elastic constants, and the bulk, shear and Young's moduli", "method": {"name": "small strains, starting from the crystal as relaxed in rev-vdW-DF2", "program": "VASP 6.6.1", "run_in": "rev-vdW-DF2", "as_run": ["VASP strained the relaxed crystal, in rev-vdW-DF2."], "in_general": "The cell is strained slightly along each independent direction, its atoms are relaxed, and the elastic constants are read from the stresses, in the ground state's own method and magnetic order. The moduli are Hill's means for a dense polycrystal at 0 K. They say how a perfect crystal gives at first, and nothing of when it yields or breaks. Our DFT code, VASP or ABINIT gives the forces and stresses, and our own scripts fit the constants to them. Outside our DFT code they also relax the atoms, and they correct VASP's stress for its cutoff."}, "notes": ["VASP strained the relaxed crystal, in rev-vdW-DF2."], "values": {"bulk_modulus_in_GPa": 197, "shear_modulus_in_GPa": 61, "Young's_modulus_in_GPa": 166}, "structure": {"cell": {"a": 5.004, "b": 3.72, "c": 7.036}, "sites": [["Ni", "4c", 0.0405, 0.25, 0.2041], ["Ni", "4c", 0.1693, 0.25, 0.5606], ["Si", "4c", 0.2131, 0.25, 0.886]], "relaxed_in": "rev-vdW-DF2", "starting_structure": "a measured one from the Crystallography Open Database"}, "notes_on_the_results": {"notes": ["Elastic constants in GPa (atoms relaxed under strains of about 2%, x along a and y in the plane of a and b): C₁₁ = 219, C₁₂ = 155, C₁₃ = 148, C₂₂ = 338, C₂₃ = 163, C₃₃ = 332, C₄₄ = 51.3, C₅₅ = 55.1, C₆₆ = 64.9.", "A polycrystal, by Hill's mean: bulk modulus 197 GPa, shear modulus 61.0 GPa, Young's modulus 166 GPa, Poisson's ratio 0.36."]}, "run_times": {"this_calculation": ["The learned potential PET-OMat, finite-difference Hessian to precondition DFT's relaxation, 6 runs (12 atoms): 7 to 8 s each on 4 vCPUs (Intel Xeon), summing to 44 s.", "VASP, rev-vdW-DF2 relaxation in a fixed cell for the elastic constants, 6 runs (12 atoms, 1,536 k-points): from 38 min (3 steps) to 87 min (5 steps) on 16 vCPUs, summing to 6.4 h.", "Together these used 102 vCPU-hours."]}}